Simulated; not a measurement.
{"formula": "Cs6WCl12", "space_group": "R-3", "property": "relaxed structure and formation energy", "method": {"name": "r²SCAN+rVV10", "program": "dft"}, "notes": ["The values with spin–orbit coupling rest on a further run, with no atom moved. All the others leave it out.", "The hull is built from a list of measured and predicted phases of these elements, in the same method. Most of those were relaxed by a learned potential and then loosely by DFT, which in a few left the potential's cell as it was.", "Without a U, a chloride of W may be bound much too strongly: in our one test, r²SCAN+rVV10 made the formation energy of WCl₅ 25% more negative than its measured enthalpy (NIST-JANAF tables).", "In our tests the cohesive energies of 22 transition metals missed by 0.4 eV per atom on average, and a compound carries its elements' errors in proportion.", "A label such as Cl1 counts that element's sites, in the structure's order.", "The formation energy is relative to bcc Cs, bcc W and Cl₂ molecules.", "Our list of phases has no other structure of this formula, so none was compared."], "caution": "Some of these results are doubtful; see the notes after them.", "values": {"formation_energy_eV_per_atom": -1.78, "energy_above_hull_meV_per_atom": 111, "cohesive_energy_eV_per_atom": 3.3, "band_gap_eV": 0.83, "gap_is_direct": false, "least_direct_gap_eV": 0.89, "density_g_per_cm3": 2.8, "volume_Å3_per_atom": 43.84, "magnetic_order": "none", "formation_energy_with_spin_orbit_eV_per_atom": -1.778, "band_gap_with_spin_orbit_eV": 0.75, "least_direct_gap_with_spin_orbit_eV": 0.78, "dimensions_of_bonding": 3, "is_polar": false, "nearest_neighbours_Å": {"W–Cl": 2.3, "Cs–Cl": 3.35}, "neighbours": {"Cs": "7 Cl at 3.35 to 3.81 Å [1 more Cl at 4.17 Å]", "W": "6 Cl at 2.30 Å [WCl₆ octahedron]", "Cl1": "4 Cs (2 at 3.35 and 2 at 3.38 Å)", "Cl2": "1 W at 2.30 Å and 3 Cs (1 at 3.69, 1 at 3.76 and 1 at 3.81 Å)"}, "lowest_mixture_of_other_formulas": [{"formula": "CsCl", "space_group": "Pm-3m", "share_of_atoms": 0.632, "formation_energy_eV_per_atom": -2.341, "structure_is_from": "the Materials Project"}, {"formula": "WCl6", "space_group": "R-3", "share_of_atoms": 0.368, "formation_energy_eV_per_atom": -1.119, "structure_is_from": "the Materials Project"}], "energy_above_that_mixture_meV_per_atom": 111}, "structure": {"cell": {"a": 12.882, "c": 17.39}, "sites": [["Cs", "18f", 0.0177, 0.281, 0.7394], ["W", "3a", 0, 0, 0], ["Cl", "18f", 0.0159, 0.2503, 0.241], ["Cl", "18f", 0.0446, 0.8819, 0.0767]], "relaxed_in": "r²SCAN+rVV10", "before_relaxation": {"source": "a calculated one from the Alexandria database", "space_group": "R-3", "cell": {"a": 13.317, "c": 17.835}, "sites": [["Cs", "18f", 0.0075, 0.2633, 0.745], ["W", "3a", 0, 0, 0], ["Cl", "18f", 0.0069, 0.2583, 0.2473], ["Cl", "18f", 0.0696, 0.9059, 0.0747]]}}, "notes_on_the_results": {"notes": ["DFT reaches this structure both by itself and after a learned potential has taken the relaxation's first steps. No distortion of lower symmetry was looked for, except any that an order of spins or orbitals brings, so the crystal may be unstable against one.", "No moments survive from a start with parallel spins.", "The band gap is indirect, from a point near k = (0.07, 0.2, 0.1) to the zone-boundary point k = (0, 0, 1.5). The least direct gap lies at the zone-boundary point k = (0, 0, 1.5). Here k is in the reciprocal axes of the conventional cell.", "At its size, the gap in r²SCAN+rVV10 is typically 20 to 40% too narrow, by our tests, and can be under half the real one."], "on_the_method": {"known_error": "On compounds with a large volume per atom in our tests, it missed measured formation enthalpies by 0.06 eV per atom and volumes by 1.7% on average. Its competing phases and elements may have used any of our builds. Put on one zero, their energies agreed within 0.13 meV per atom in nine of ten, but about one magnetic run in fifty ended in another state."}}, "run_times": {"relaxation_and_ground_state": ["The learned potential PET-MAD, first guess at the structure, which DFT may not use (19 atoms): 12 s on 4 vCPUs (Intel Xeon).", "r²SCAN+rVV10 single point, 4 runs (19 atoms): from 16 s to 18 s (both of those: 3×3×3 k-mesh, spin-polarised) on 16 vCPUs (Intel Xeon), summing to 67 s.", "r²SCAN+rVV10 single point (19 atoms, 3×3×3 k-mesh): 20 s on 4 vCPUs (Intel Xeon).", "r²SCAN+rVV10 relaxation, 3 runs (19 atoms): from 7 s (54 k-points, 2 steps) to 13 s (3×3×3 k-mesh, 5 steps) on 16 vCPUs, summing to 31 s.", "r²SCAN+rVV10 single point with band energies, 3 runs (19 atoms, 32 k-points): from 8 s (bands at 15 k-points) to 26 s (bands at 52 k-points) on 16 vCPUs, summing to 51 s.", "r²SCAN+rVV10+SOC single point with band energies (19 atoms, 3×3×3 k-mesh, bands at 8 k-points): 13 s on 16 vCPUs (AMD EPYC).", "Together these used 45 vCPU-minutes."]}}